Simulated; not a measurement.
{"step": "Ti(N(CH3)2)2Cl2* → Ti(N(CH3)2)2Cl* + Cl*", "covered_by": "C*, 12 in the cell, or 8.6 a nm²", "face": "Al₃Ti(110)", "about": "Part of a network of reactions for the thermal atomic layer deposition of Al3Ti on itself. The slab was cut from the crystal at rev-vdW-DF2's lattice (a = 3.833, c = 8.610 Å), and is 8.1 Å thick, with its lowest 57% of atoms held and Al outermost. In rev-vdW-DF2 it had the lowest surface energy of 23 endings of 9 low-index faces that aren't polar, each in its smallest cell, at chemical potentials midway between those of the film's equilibria with its two neighbouring solids. In rev-vdW-DF2's tests of this slab with Cl, CO and an adatom, a finer k-mesh than the energies' moved an energy of adsorption by up to 0.03 eV (1.9%), a wider cell (where the site was the same) by 0.007 eV (0.5%), and more held layers by 0.07 eV (4.5%), where the percentages are of those energies' mean size.", "method": "Plane-wave PAW DFT in our DFT code. rev-vdW-DF2 made the structures and vibrations, from starts that learned potentials proposed, and r²SCAN+rVV10, optB88-vdW and RPBE are single points on those structures. optB88-vdW is close kin to rev-vdW-DF2, so their agreement shows little. RPBE has no dispersion, so it binds large fragments too weakly, to the slab and to each other. A star marks what is adsorbed. Energies are electronic, with no zero-point energy unless they say so. PET-MAD ran with D3 dispersion. The slab is Al66Ti18, with its lowest 48 atoms held, in a cell of 1.40 nm² by 27.5 Å, with a dipole correction. Its k-mesh is 2×2 shifted for structures and 3×3 shifted for energies, which are extrapolated from a Gaussian smearing of 0.2 eV. Each energy had a search for lower electronic states. rev-vdW-DF2's also tested for a magnet, and the other methods have spin only where it found one. In a bond or a structure the slab's atoms are marked (s) and the layer's (l), and z is from the slab's highest atom under the layer alone. Atoms count as bonded within 1.22 times the sum of their covalent radii plus 0.1 Å, and hollows of different stacking aren't told apart. Wavenumbers are with the slab held still, so by the reduced mass the stretch of a bond to one of its atoms is too low, by up to about half where that atom is much the lighter. The layer is held still too, so the stretch of a heavy atom's bond to one of its light atoms can be several times too low. The layer's copies are spectators, and whatever the equation names is added to them. Every structure has that same count, which stay whole on the slab but are arranged anew, and its energy is taken against the layer alone, as its own search arranged it, which needn't be the lowest way. What is added can squeeze the spectators into the rest of a small cell, which can cost more than on a wide face at this coverage. Only a metal atom that is added, bare or in a complex, may bond to spectators, and not if one of its ligands is their like. Any other bond to one counts as another species, and so as another step. Whether such a layer would form, or last at a process's temperature, isn't tested here. Each reactant and product is at its lowest found, in a cell of its own with the whole layer. But Ti(N(CH3)2)2Cl2* was sought by landing the free molecule, so a lower form may lie behind a barrier. A path may pass through such a form, and the values still count from the given one.", "the_layer_alone_in_rev-vdW-DF2": {"copies_by_their_bonds": {"C to 4 Al and 1 Ti": 6, "C to 4 Al and 2 Ti": 3, "C to 3 Al and 1 Ti": 2, "C to 3 Al and 2 Ti": 1}, "copies_under_a_slab_atom": 6, "it_rebuilds_the_face": "It moves atoms of the slab by up to about 1.6 Å."}, "search": "The learned potential PET-MAD began 18 scans and 40 guesses with the bonds half made, tried tops in 64 further arrangements of the spectators, and refined the lowest. DFT tried 3 of its lowest paths, and a lower one may exist. Moves between sites, of the spectators too, are taken to be faster than the step.", "known_errors": ["Against 15 barriers of small molecules on Ru, Rh, Ir and NiAl, derived from measurements (three are those of functionals that match molecular beams, one of them RPBE), the mean absolute error was 0.41 eV (46% of the mean size) in rev-vdW-DF2, 0.50 (55%) in r²SCAN+rVV10, 0.35 (39%) in optB88-vdW and 0.16 (18%) in RPBE. On average rev-vdW-DF2 put the 7 from the gas 0.56 eV (77%) too low, the 5 splittings on the surface 0.29 eV (31%) too low and the 3 recombinations 0.28 eV (22%) too high. In rev-vdW-DF2, 29 differences between them of over 0.2 eV (0.87 on average) were 58% off, and 86% had the right sign. So rev-vdW-DF2 missed our pass mark (0.2 eV and 25%, with differences under 50% off and 85% right in sign). RPBE met it. Trends between faces are barely tested. No measured case had a halogen, a precursor or a large ligand, or was on Mo or a silicide.", "In all 26 whole reactions that were checked against tabulated enthalpies (of metal halides, carbonyls and RuO₄), all four methods put the way from the gaseous precursor to the film too far uphill, by a mean 1.6 to 1.9 eV a molecule (47% to 57% of the mean size). Their spread doesn't show this error, and how it's shared among the steps is unknown.", "That check is of clean faces. Among spectators only two values were checked, water's binding among O on Ru and CO's barrier to burning among O on Rh (with 0.44 of a layer, against the measured 0.5), and the mean absolute error was 0.18 eV (20% of the mean size) in rev-vdW-DF2, 0.33 (37%) in r²SCAN+rVV10, 0.18 (21%) in optB88-vdW and 0.27 (30%) in RPBE. These are too few for a pass.", "A lower arrangement may exist. A fragment that is no step's reactant has seldom had such a start.", "Of 161 random states and tops on covered faces, a search twice as long from another seed found one lower by over 0.1 eV for 29 (18%), by 1.12 eV at most, and only a higher one for 25. It found one for 1 of the 2 that had none.", "In 14 random cases with no spin in the narrower cells, VASP's r²SCAN+rVV10 gave the saddles' heights over their two ends within 0.008 eV of this program's on average (1.0% of their mean size), and 0.04 eV at worst."], "outcome": "The top is a saddle that was converged on DFT's forces, with a negative curvature along its mode. DFT relaxations from its two sides gave the structures before and after it. Those could stop at 0.05 eV/Å, so either may be a shelf and no true minimum.", "top_above_the_reactants_eV": {"covered": {"rev-vdW-DF2": 0.54, "r²SCAN+rVV10": 0.44, "optB88-vdW": 0.57, "RPBE": 0.29, "range": "0.28 eV, 61% of their mean size (0.13 eV without RPBE)"}, "clean": {"rev-vdW-DF2": 0.53, "r²SCAN+rVV10": 0.5, "optB88-vdW": 0.52, "RPBE": 0.4}}, "top_above_the_free_molecule_eV": {"covered": {"rev-vdW-DF2": -3.01, "r²SCAN+rVV10": -3.59, "optB88-vdW": -3.15, "RPBE": -1.24, "range": "2.35 eV, 86% of their mean size (0.58 eV without RPBE)", "signs": "agree"}, "clean": {"rev-vdW-DF2": -1.65, "r²SCAN+rVV10": -1.81, "optB88-vdW": -1.71, "RPBE": 0.23}}, "top_above_the_products_eV": {"covered": {"rev-vdW-DF2": 1.42, "r²SCAN+rVV10": 1.56, "optB88-vdW": 1.32, "RPBE": 1.2, "range": "0.36 eV, 26% of their mean size (0.24 eV without RPBE)"}, "clean": {"rev-vdW-DF2": 0.37, "r²SCAN+rVV10": 0.34, "optB88-vdW": 0.37, "RPBE": 0.55}}, "reaction_energy_eV": {"covered": {"rev-vdW-DF2": -0.88, "r²SCAN+rVV10": -1.12, "optB88-vdW": -0.75, "RPBE": -0.91, "range": "0.37 eV, 40% of their mean size (0.37 eV without RPBE)", "signs": "agree"}, "clean": {"rev-vdW-DF2": 0.16, "r²SCAN+rVV10": 0.16, "optB88-vdW": 0.15, "RPBE": -0.15}}, "rise_of_the_top_from_the_clean_face_eV": {"rev-vdW-DF2": -1.36, "r²SCAN+rVV10": -1.79, "optB88-vdW": -1.43, "RPBE": -1.47, "range": "0.43 eV, 28% of their mean size (0.43 eV without RPBE)", "signs": "agree"}, "entrance": "PET-MAD pressed the molecule through the layer onto the slab and lifted it off in several ways, and DFT relaxed only the highest point of the lowest one or two, with the height of its centre held and springs that keep its bonds from stretching far, which can raise it. A point whose layer then moved by over 0.8 Å is passed over, so the easiest way in may be lower. It lay 2.4 Å from the slab, and at -0.67 eV against the free molecule in rev-vdW-DF2. So no clear barrier over the gas was seen, but the potential may hide one further in. The layer moved by up to 0.4 Å in that relaxation, so a point further in may lie higher.", "rates": {"about": "By transition-state theory, at kT/h over the highest in free energy of the top and the two sides, with no tunnelling, diffusion or count of equivalent paths. Where two fragments meet, a constant is per site, and is to be multiplied by both coverages. The adsorbate's atoms vibrate harmonically on a rigid slab, with imaginary modes and those under 50 cm⁻¹ raised to that, which understates the entropy of what is loosely bound. They leave out the layer's own vibrations and the entropy of its arrangements.", "°C": [200, 300, 400], "forward": {"rev-vdW-DF2_zero_point_change_to_the_top_eV": -0.03, "rev-vdW-DF2_prefactor_over_the_top_at_300_°C_per_s": "8.2e+12", "log10_rate_constant_per_s": {"rev-vdW-DF2": [7.5, 8.4, 9.1], "r²SCAN+rVV10": [8.5, 9.3, 9.9], "optB88-vdW": [7.2, 8.2, 8.9], "RPBE": [10.1, 10.7, 11.0], "range": [2.9, 2.5, 2.1], "range_without_RPBE": [1.3, 1.1, 1.0]}}, "backward": {"rev-vdW-DF2_zero_point_change_to_the_top_eV": -0.03, "rev-vdW-DF2_prefactor_over_the_top_at_300_°C_per_s": "1.9e+13", "log10_rate_constant_per_s": {"rev-vdW-DF2": [-1.5, 1.1, 2.9], "r²SCAN+rVV10": [-3.0, -0.1, 1.9], "optB88-vdW": [-0.4, 2.0, 3.7], "RPBE": [0.8, 3.0, 4.5], "range": [3.8, 3.1, 2.6], "range_without_RPBE": [2.6, 2.1, 1.8]}}, "from_the_gas": {"about": "Of an ideal gas that is trapped at every collision, and then either leaves or takes this step, on 15 sites a nm². It assumes a free way to where the path begins, which may be a ready hole in the layer, so the real chance may be orders of magnitude lower.", "collisions_per_site_and_s_at_10_Pa": [5600.0, 5100.0, 4700.0], "log10_chance_per_collision_if_the_way_in_is_free": {"rev-vdW-DF2": [0.0, 0.0, 0.0], "r²SCAN+rVV10": [0.0, 0.0, 0.0], "optB88-vdW": [0.0, 0.0, 0.0], "RPBE": [0.0, 0.0, 0.0], "range": [0.0, 0.0, 0.0], "range_without_RPBE": [0.0, 0.0, 0.0]}}}, "in_rev-vdW-DF2": {"apart": {"Ti(N(CH3)2)2Cl2*": "Ti to 3 Al; N to 1 Al (×2); Cl to 1 Al; Ti to a spectator's C", "Ti(N(CH3)2)2Cl*": "Ti to 3 Al and 1 Ti; N to 1 Al (×2); Cl to 1 Al; Ti to a spectator's C", "Cl*": "Cl to 2 Al"}, "along_the_path": {"before": {"eV_against_the_top_on_the_structures_mesh": -0.25, "parting_Ti1–Cl20_Å": 2.57, "bonded": "Ti to 2 Al; N to 1 Al; Cl to 1 Al (×2); Ti to a spectator's C"}, "top": {"eV_against_the_top_on_the_structures_mesh": 0.0, "parting_Ti1–Cl20_Å": 3.28, "bonded": "Ti to 3 Al; N to 1 Al; Cl to 1 Al (×2); Ti to a spectator's C"}, "after": {"eV_against_the_top_on_the_structures_mesh": -0.06, "parting_Ti1–Cl20_Å": 3.88, "bonded": "Ti to 3 Al; N to 1 Al; Cl to 1 Al (×2); Ti to a spectator's C"}}, "at_the_top": {"bonds_to_the_slab_Å": {"Ti1–Al(s)": [2.81, 2.91, 2.99], "N15–Al(s)": [1.95], "Cl20–Al(s)": [2.22], "Cl21–Al(s)": [2.25]}, "own_bonds_Å": {"Ti1–N6": 1.88, "C2–N6": 1.44, "Ti1–C7": 2.57, "N6–C7": 1.46, "Ti1–N15": 2.15, "C11–N15": 1.49, "N15–C16": 1.48, "Ti1–Cl21": 2.5}, "bader_charge_e": "not given, as its basins were doubtful", "work_function_eV": {"the_layer_alone": 4.27, "with_it": 3.63}, "moment_of_the_cell_μB": 0.61, "wavenumbers_cm-1": "18i 53 61 73 81 94 110 130 139 167 173 178 186 216 233 249 249 257 268 287 300 303 332 340 425 491 561 890 893 1014 1041 1044 1072 1085 1099 1128 1152 1203 1236 1381 1383 1390 1409 1414 1416 1421 1432 1434 1437 1452 1470 2800 2866 2867 2890 2892 2905 2923 2925 2951 3000 3001 3037", "to_the_nearest_spectators_Å": ["Ti1–C(l) 2.05", "H5–C(l) 2.83", "N15–C(l) 3.38"], "structure_Å": "Ti1 0.00 0.00 1.07; C2 -2.46 -1.52 2.41; H3 -3.25 -0.85 2.81; H4 -2.36 -2.38 3.10; H5 -2.79 -1.90 1.44; N6 -1.21 -0.81 2.26; C7 -0.66 -0.34 3.53; H8 0.30 0.21 3.37; H9 -1.34 0.36 4.05; H10 -0.42 -1.18 4.21; C11 1.23 -2.74 1.58; H12 0.30 -3.09 1.11; H13 1.07 -2.70 2.67; H14 2.02 -3.48 1.37; N15 1.63 -1.41 1.06; C16 2.90 -1.04 1.71; H17 3.30 -0.10 1.30; H18 3.65 -1.85 1.57; H19 2.77 -0.90 2.80; Cl20 2.39 2.25 1.09; Cl21 -0.97 2.29 1.39; Al(s) 1.55 -1.31 -0.88; Al(s) -1.08 -1.67 -1.05; Al(s) -0.65 2.20 -0.84; Al(s) 2.43 3.11 -0.96; C(l) -0.03 0.19 -0.98; C(l) -2.44 -3.12 -1.09; C(l) 2.97 -0.40 -1.87"}}, "doubts": ["Some of these results are doubtful; see the notes after them."], "notes_on_the_results": {"doubts": ["Ti(N(CH3)2)2Cl2*, with the layer, moves an atom of the slab by about 1.52 Å, so it doesn't simply lie on the face as that was cut.", "On PET-MAD 25 of 112 starts of Ti(N(CH3)2)2Cl2* broke up, so it may split where it reaches the slab, as most of those starts put it in a ready hole in the layer. Its state is only the lowest that stayed whole.", "Ti(N(CH3)2)2Cl*, with the layer, moves an atom of the slab by about 1.79 Å, so it doesn't simply lie on the face as that was cut.", "In rev-vdW-DF2 1 of 3 starts of Ti(N(CH3)2)2Cl* didn't stay as they were. The lowest of those moved an atom of the surface by 3.8 Å, 0.54 eV below the given state, which may be short-lived.", "Cl*, with the layer, moves an atom of the slab by about 1.78 Å, so it doesn't simply lie on the face as that was cut.", "The top, with the layer, moves an atom of the slab by about 1.72 Å, so it doesn't simply lie on the face as that was cut.", "The top is taken against the reactant's rearranged layer too.", "The clean face's top has a moment in r²SCAN+rVV10 that differs from rev-vdW-DF2's by over 2 μB, so that energy may include the slab's own magnetism.", "In rev-vdW-DF2 the minimum just after the top is shallow, and lies about 1.35 eV above the products' own states. The way on from there wasn't followed, so the barrier may be too low."]}, "run_times": ["a search for a fragment's layers with the learned potential PET-MAD (108 atoms): 3,898 s on 16 vCPUs (AMD EPYC).", "anneals by molecular dynamics, and relaxations with a learned potential, and not DFT (96 atoms): 71 s on one shared H100.", "relaxations with a learned potential, and not DFT (96 atoms): 2 s on one shared H100.", "rev-vdW-DF2 relaxation of a slab in our DFT code, 5 runs (96 atoms): 57 to 137 s each on 16 vCPUs (AMD EPYC).", "rev-vdW-DF2 single point on a slab in our DFT code, with a search for lower electronic states, 5 runs (96 atoms): 28 to 490 s each on 16 vCPUs (AMD EPYC, Intel Xeon).", "a search for a fragment's poses with the learned potential PET-MAD (105 atoms): 1,803 s on 16 vCPUs (Intel Xeon).", "a search for a step's saddles with the learned potential PET-MAD, 2 runs (105 to 117 atoms): 518 to 1,516 s each on 16 vCPUs (Intel Xeon).", "a search for a fragment's poses among spectators with the learned potential PET-MAD (117 atoms): 1,959 s on 16 vCPUs (Intel Xeon).", "rev-vdW-DF2 search for a saddle and its ends in our DFT code, with the learned potential PET-MAD choosing the steps (117 atoms): 3,884 s on 16 vCPUs (AMD EPYC).", "r²SCAN+rVV10 single point on a slab in our DFT code, with a search for lower electronic states, 2 runs (96 atoms): 165 to 195 s each on 16 vCPUs (Intel Xeon).", "optB88-vdW single point on a slab in our DFT code, with a search for lower electronic states, 2 runs (96 atoms): 47 to 73 s each on 16 vCPUs (AMD EPYC, Intel Xeon).", "RPBE single point on a slab in our DFT code, with a search for lower electronic states, 2 runs (96 atoms): 89 to 128 s each on 16 vCPUs (Intel Xeon).", "rev-vdW-DF2 single point on a slab in our DFT code, with a search for lower electronic states (117 atoms): 157 s on 32 vCPUs (AMD EPYC).", "r²SCAN+rVV10 single point on a slab in our DFT code, with a search for lower electronic states (117 atoms): 227 s on 32 vCPUs (AMD EPYC).", "optB88-vdW single point on a slab in our DFT code, with a search for lower electronic states (117 atoms): 282 s on 32 vCPUs (Intel Xeon).", "RPBE single point on a slab in our DFT code, with a search for lower electronic states (117 atoms): 104 s on 32 vCPUs (AMD EPYC).", "rev-vdW-DF2 force constants of an adsorbate by finite differences in our DFT code, 4 runs (117 atoms): 692 to 1,733 s each on 16 vCPUs (AMD EPYC, Intel Xeon)."]}